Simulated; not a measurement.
{"formula": "Mg2MnWO6", "space_group": "P2_1/c", "property": "refractive index and optical absorption", "method": {"name": "r²SCAN+U by independent particles, moved to HSE06's gap, without excitons, local fields, phonons or spin–orbit coupling", "program": "dft", "known_error": "We have no test on magnets, and in our tests on 54 other crystals with direct gaps over 1.2 eV, it missed the refractive index measured below the gap by 3% on average."}, "notes": ["In a magnet one shift for all transitions is crude, and those within an ion's own shell, which colour many such crystals, are missing. If p, d or f levels of W form a band edge, spin–orbit coupling mixes them, which can brighten a weak or forbidden transition, though not one that parity forbids.", "Spin–orbit coupling, which is left out, narrows the band gap by an estimated 0.08 eV, and may move the onsets by as much.", "The onsets share the error of HSE06's gap. In our tests on 44 magnetic insulators of 3d metals, HSE06 missed the measured gap, mostly an edge of absorption, by 0.7 eV on average, and was usually too wide.", "The remaining notes are on the crystal's structure and ground state.", "In our tests on oxides of divalent Mn or Ni, the gap in r²SCAN with a U was mostly too narrow, by up to 1.8 eV.", "r²SCAN+U can choose the wrong magnetic order, or give one to a crystal that really has none."], "structure": {"cell": {"a": 5.166, "b": 5.327, "c": 9.33, "beta": 123.5}, "sites": [["Mg", "4e", 0.2251, 0.0409, 0.7254], ["Mn", "2a", 0, 0, 0], ["W", "2d", 0.5, 0, 0.5], ["O", "4e", 0.139, 0.1691, 0.4562], ["O", "4e", 0.2449, 0.7049, 0.4011], ["O", "4e", 0.4073, 0.1011, 0.2762]], "relaxed_in": "r²SCAN+U (U = 1.7 eV on Mn and 3 eV on W)", "starting_structure": "a calculated one from the Materials Project"}, "values": {"refractive_index_at_long_wavelengths": 2.17, "electronic_permittivity": 4.71, "refractive_index_at_589_nm": 2.29, "refractive_index_at_589_nm_by_polarisation": {"nearly perpendicular to the ab plane": 2.22, "at 9° from a": 2.32, "along b": 2.34}, "birefringence_at_long_wavelengths": 0.076, "birefringence_at_589_nm": 0.124, "abbe_number": 9.6, "onset_of_direct_absorption_at_1_per_μm_eV": 2.93, "onset_above_band_gap_eV": 0.17, "onset_of_direct_absorption_at_10_per_μm_eV": 3.09, "direct_absorption_at_589_nm_per_μm": 0, "efficiency_of_an_ideal_solar_cell_0.5_μm_thick_by_direct_absorption_percent": 5.0}, "ground_state": {"method": "r²SCAN+U", "program": "dft", "energy_above_hull_meV_per_atom": 70, "magnetic_order": "antiferromagnetic"}, "notes_on_the_results": {"notes": ["Every transition is moved up by 0.76 eV, which makes the least direct gap 2.93 eV, as in HSE06. The band gap in HSE06 is 2.76 eV, and without phonons nothing is absorbed between the two.", "The transition across r²SCAN+U's least direct gap is weak: its Kane energy 2|p|²/m is 0.04 eV, as a mean over polarisations. Several states lie at each end, and the Kane energy is summed over those at one end. The first transition at that point whose mean Kane energy is 1 eV or more lies 2.12 eV higher.", "The polarisations' onsets lie close together: their spread, from where one reaches 1 per μm to where all do, is 0.06 eV.", "Up to 10 eV, the mean ε₂, smoothed by 0.1 eV, has peaks of 3.3 at 3.3 eV, 1.9 at 4.0 eV and 6.2 at 5.6 eV.", "Sunlight (AM1.5G) offers 3.4 mA/cm² above the band gap of 2.76 eV, of which a film 500 nm thick on a mirror, with no reflection at its front, absorbs 2.2 by direct transitions. With only the radiative loss of a perfect absorber with that gap, a film's efficiency would be 5.0%.", "The remaining notes are on the crystal's structure and ground state.", "Another structure of this formula, one from the Materials Project in space group R3, lies 53 meV per atom below the crystal."]}, "run_times": {"this_property": ["HSE06 single point with band energies (40 atoms, 16 k-points, bands at 1 k-point, spin-polarised): 2.1 min on 16 vCPUs (Intel Xeon).", "r²SCAN+U single point with independent-particle optics (40 atoms, 96 k-points, 311 bands, k·p interpolation between the k-points, spin-polarised): 2.6 min on 16 vCPUs (AMD EPYC).", "r²SCAN+U single point with independent-particle optics (40 atoms, 96 k-points, 1 k-point for the optics, 93 empty bands, spin-polarised): 38 s on 16 vCPUs (AMD EPYC).", "Together these used 85 vCPU-minutes."]}}